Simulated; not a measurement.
{"title": "A matched pair for the selective deposition of Mo: Mo(MeCp)(CO)₂(NO), with no inhibitor, on Ru(0001) and on SiO₂", "precursor": "Mo(MeCp)(CO)₂(NO) [dicarbonyl(methylcyclopentadienyl)(nitrosyl)molybdenum]", "co-reactant": "H₂ [hydrogen]", "series": ["Selective deposition: Mo(MeCp)(CO)₂(NO) [dicarbonyl(methylcyclopentadienyl)(nitrosyl)molybdenum], with no inhibitor, on two surfaces. The first is each member in turn, and the second is amorphous SiO₂ with 4.1 OH per nm²", "Selective deposition: each precursor, with no inhibitor, on two surfaces. The first is bare Ru(0001), and the second is amorphous SiO₂ with 4.1 OH per nm²"], "method": "Plane-wave PAW DFT, on periodic slabs. Learned potentials quenched any glass and proposed the poses and paths, and r²SCAN+rVV10 refined the lowest, so it gives the structures, bond lengths and charges. The other functionals' energies are single points on those structures, with hybrids only where the slab has a gap. A lower pose or path may exist, and only a few sorts of first reaction were searched.", "known_errors": "Such calculations failed our test of whether they predict a measured selectivity. A kinetic rule, which we fixed beforehand, turned their energies into a call of growth on one surface, on the other, or with no selectivity. It was right for 22 of 50 published cases (44%), where always saying “no selectivity” is right for 25. Of the 25 selective cases it got 6 and had 3 backwards, and it called 9 of the other 25 selective. Where all the functionals agreed it was right for 19 of 38. On 24 further cases it got 11, as does that same guess. This tests the slabs, the energies and that rule together, and says nothing of any one energy's accuracy. The simpler comparisons of rates that are given here weren't tested themselves, and neither they nor the methods' agreement should be read as a forecast of whether or where a film grows. Each surface is one small, ideal patch, which is taken to stay as it is. A rate is that of the most reactive site that was found, however scarce, so a face with few such sites can seem as reactive as one with many. Steps, grain boundaries, dirt, later reactions, the precursor's decomposition in the gas and the growth of nuclei are left out, so a ratio of first steps' rates isn't a film's selectivity. This method's transition states missed our check against measurements: r²SCAN+rVV10 put 18 of 19, mostly of small molecules on silicon and metals, lower against the gas than experiments do, and was off by 0.38 eV on average (76% of their mean size, or 3.7 decades in a rate at 250 °C), and rev-vdW-DF2 by 0.30 eV (59%). A second check judged r²SCAN+rVV10's mean errors by pass marks that we fixed beforehand. Its measurements are mostly of small molecules, and its desorptions mostly of weakly bound ones, near 200 K. The 55 free-energy barriers to desorption from metals were 22% off, mostly too high, which passes, but is no better than guessing one value for all (rev-vdW-DF2 was 30% off, mostly too low, and misses). Without Au and Ag r²SCAN+rVV10's error is 32%, which would miss. The 31 on bare oxides and graphite were 18% off, which passes (rev-vdW-DF2 was 29% off, and misses). The 20 prefactors of desorption were 1.5 decades off, mostly too high, which only just passes, but is no better than guessing one value for all. The 16 free-energy barriers to a first reaction on metals were 26% off, mostly too low, which misses (rev-vdW-DF2 was 26% off, mostly too low, and misses). The 14 free-energy barriers to a layer's decomposition on metals were 51% off, mostly too high, which misses, and is no better than guessing one value for all (rev-vdW-DF2 was 50% off, and misses). The worst was four times too high, in a perfect layer that left its fragments no free site, and 3 more layers gave no value. The 10 chances that a precursor reacts at a collision were 4.2 decades off, too high in 8, which misses, and is no better than guessing one value for all (rev-vdW-DF2 was 4.0 decades off, too high in 8, and misses). About half of those references are our estimates from the dose that saturates a face, whereas the calculation is for its best site. The 12 chances that H₂ or CH₄ reacts at a collision with a metal were 1.6 decades off, too high in 12, which passes (rev-vdW-DF2 was 1.0 decades off, too high in 10, and passes). The 43 full layers' densities were 27% off, which misses. On metals the outcome was right for 42 of 43 molecules that react on heating, and 18 of 27 that leave whole, which misses. Another 5 of its slowest cases hadn't ended. No rate was checked for a precursor of Mo, Ru or Hf, on a native oxide, or for any precursor on a layer. The SiO₂ slab isn't in its lowest form. The values here count from the slab as it was prepared, unless they say otherwise.", "definitions": "Energies are electronic ones, in eV, with no zero-point term. A binding energy, a top and a reaction energy count from the surface and the molecule apart, and are negative where they lie lower. A reaction's top is its highest saddle, or what stands in for one, and its products may lie higher still. Its barrier is that top above the whole molecule's bound state, as it's given. No barrier was searched between that state and the gas or a path's start, so the desorption barrier is taken as the binding's size. A reaction's values are those of the site where its path was followed, and its product may lie lower at another. A table of the fastest reaction's rates takes each method's own fastest at each temperature. A star marks what is bound to the surface, and ·H a molecule or ligand that has taken up a hydrogen.", "rates": {"about": "Rates are by transition-state theory, from each named method's energies on r²SCAN+rVV10's structures, with a value for each temperature. The spread is the range of the methods' logarithms. rev-vdW-DF2 and optB88-vdW are close kin, so their agreement shows little. Gases are ideal, with their translation, rigid rotation, symmetry number and spin. Calculated vibrations are r²SCAN+rVV10's harmonic ones, of the whole molecule and of the surface's light atoms that it engages. A small imaginary one counts as real, and any under 50 cm⁻¹ is raised to that. Estimated vibrations come from a rule of ours, which turns a gas's rigid motions into soft vibrations and is fitted to calculated ones, so their prefactors are only typical ones. On 919 calculated states, most of them outside that fit, it misses the free energy's thermal part by 12% on average (about 13-fold in a rate at 280 °C), and by far more with bulky ligands, so it's shifted to match a like calculated state where there is one. Where H₂ meets a precursor's fragment, the estimate for a top or an added product is instead the median of the like calculated ones, which misses those by 7% on average. Every site is taken to cover 0.2 nm², to match the calculated one, to ignore its neighbours and to trap each molecule that strikes it while it's empty. Desorption follows from that by detailed balance. “At once” marks a constant over kT/h, about 10¹³ s⁻¹, where this theory fails and no spread is given. A reaction's rate is how fast an unreacted site is converted for good, if that were its only reaction. A product can fall back until its by-product leaves, or until a further step uses it up, which is assumed to take a second. Only the time that a site spends unreacted is counted, so a rate can exceed that step's. An H atom that splits off an arriving molecule on a metal is assumed not to return. The rate includes the wait for a molecule, so it can't exceed the collisions, and methods that all reach that limit may still differ on the barrier. Tunnelling, other conformers and a weakly bound molecule's free gliding are left out, so the spread isn't the whole error. These are single steps on an ideal face, and not rates of growth.", "celsius": [150, 250, 350], "pressures_Pa": {"precursor": 10, "co-reactant": 100}}, "surfaces": {"Ru(0001)": {"is": "bare Ru(0001)", "work_function_eV": {"r²SCAN+rVV10": 5.15}}, "SiO₂": {"is": "amorphous SiO₂ with 4.1 OH per nm²", "note": "This is one patch of 1.5 nm² of one glass, whose sites differ from each other and from other patches'. It has strained small rings, and hollows about 5 Å deep.", "slab's_band_edges_from_the_vacuum_eV": {"r²SCAN+rVV10": {"highest_filled": -8.15, "lowest_empty": -1.93}, "HSE06-D3(BJ)": {"highest_filled": -9.09, "lowest_empty": -1.75}}}}, "precursor_on_the_clean_surfaces": {"Ru(0001)": {"cell": "1.01 nm², 64 atoms before the gas, 3×3 k-points and 540 eV", "whole_molecule": {"held_by": "3 bonds between its Mo and the face's Ru, 6 bonds between its C and the face's Ru, 2 bonds between its N and the face's Ru and 3 bonds between its O and the face's Ru", "shortest_distances_Å": {"its Mo to the face's Ru": 2.67, "its C to the face's Ru": 2.05, "its N to the face's Ru": 2.01}, "its_most_stretched_bond": "Mo–N, by 16%", "bader_charge_of_the_bound_molecule_e": -1.49, "binding_energy_eV": {"r²SCAN+rVV10": -5.0, "rev-vdW-DF2": -4.29, "optB88-vdW": -4.08, "spread": "0.92 eV (18%)"}, "vibrations": "calculated", "desorption": {"log10_prefactor_per_second_at_250_C": 21.3, "log10_rate_constant_per_second": {"r²SCAN+rVV10": [-38.1, -26.7, -19.0], "rev-vdW-DF2": [-29.6, -19.8, -13.3], "optB88-vdW": [-27.1, -17.9, -11.6], "spread": [11.0, 8.8, 7.4]}}}, "fastest_reaction_by_r²SCAN+rVV10_at_250_C": {"equation": "Mo(MeCp)(CO)₂(NO) → Mo(MeCp)(CO)(NO)* + CO*", "doubts": ["Some of these results are doubtful; see the notes after them."], "sort": "scission of its Mo–CO bond", "lengths_at_its_top_Å": {"Mo–C, parting": 2.66}, "bader_charge_of_the_gas's_atoms_at_its_end_e": -1.06, "barrier_eV": {"r²SCAN+rVV10": 0.5, "rev-vdW-DF2": 0.5, "optB88-vdW": 0.46, "spread": "0.04 eV (8%)"}, "top_eV": {"r²SCAN+rVV10": -4.5, "rev-vdW-DF2": -3.79, "optB88-vdW": -3.62, "spread": "0.88 eV (20%)"}, "reaction_energy_eV": {"r²SCAN+rVV10": -5.41, "rev-vdW-DF2": -4.68, "optB88-vdW": -4.56, "spread": "0.85 eV (16%)"}, "vibrations": "calculated", "log10_prefactor_per_second_at_250_C": 13.6, "notes_on_the_results": {"doubts": ["Its reaction energy is that of a lower form of the product, to which no way was calculated."]}}, "log10_rate_of_the_fastest_reaction_per_site_per_second": {"r²SCAN+rVV10": [4.2, 4.1, 4.1], "rev-vdW-DF2": [4.2, 4.1, 4.0], "optB88-vdW": [4.2, 4.2, 4.1], "spread": [0.0, 0.1, 0.1]}, "other_reactions": [{"equation": "Mo(MeCp)(CO)₂(NO) → Mo(MeCp)(CO)₂* + NO*", "r²SCAN+rVV10": {"top_eV": -4.31, "reaction_energy_eV": -4.62}, "notes_on_the_results": {"doubts": ["At 250 °C its product mostly falls back."]}}]}, "SiO₂": {"cell": "1.45 nm², 101 atoms before the gas, 1×1 k-points and 540 eV", "doubts": ["Some of these results are doubtful; see the notes after them."], "whole_molecule": {"held_by": "2 hydrogen bonds between its O and the face's H", "shortest_distances_Å": {"its O to the face's H": 1.76}, "its_most_stretched_bond": "N–O, by 3%", "bader_charge_of_the_bound_molecule_e": 0.03, "binding_energy_eV": {"r²SCAN+rVV10": -1.17, "rev-vdW-DF2": -1.04, "optB88-vdW": -1.4, "HSE06-D3(BJ)": -1.32, "ωB97M-V": -1.34, "spread": "0.36 eV (31%)"}, "vibrations": "calculated", "desorption": {"log10_prefactor_per_second_at_250_C": 19.3, "log10_rate_constant_per_second": {"r²SCAN+rVV10": [6.5, 9.0, 10.6], "rev-vdW-DF2": [8.1, 10.2, 11.7], "optB88-vdW": [3.7, 6.7, 8.7], "HSE06-D3(BJ)": [4.7, 7.5, 9.4], "ωB97M-V": [4.5, 7.3, 9.2], "spread": [4.4, 3.5, 3.0]}}}, "fastest_reaction_by_r²SCAN+rVV10_at_250_C": {"equation": "O–H* + Mo(MeCp)(CO)₂(NO) → O–Mo(CO)₂(NO)* + MeCpH", "sort": "exchange of its MeCp with the face's O–H", "lengths_at_its_top_Å": {"O–H, parting": 0.98, "H–C, forming": 1.93, "Mo–O, forming": 2.52}, "barrier_eV": {"r²SCAN+rVV10": 1.79, "rev-vdW-DF2": 1.82, "optB88-vdW": 1.83, "HSE06-D3(BJ)": 1.87, "ωB97M-V": 2.08, "spread": "0.29 eV (16%)"}, "top_eV": {"r²SCAN+rVV10": 0.62, "rev-vdW-DF2": 0.78, "optB88-vdW": 0.43, "HSE06-D3(BJ)": 0.54, "ωB97M-V": 0.74, "spread": "0.35 eV (56%)"}, "reaction_energy_with_the_by_product_in_the_gas_eV": {"r²SCAN+rVV10": 0.56, "rev-vdW-DF2": 0.67, "optB88-vdW": 0.36, "HSE06-D3(BJ)": 0.55, "ωB97M-V": 0.63, "spread": "0.31 eV (55%)"}, "desorption_barrier_of_the_by_product_eV": {"r²SCAN+rVV10": 1.0, "rev-vdW-DF2": 0.9, "optB88-vdW": 1.02, "HSE06-D3(BJ)": 0.94, "ωB97M-V": 1.04, "spread": "0.14 eV (14%)"}, "vibrations": "calculated", "log10_prefactor_per_second_at_250_C": 14.2}, "log10_rate_of_the_fastest_reaction_per_site_per_second": {"r²SCAN+rVV10": [-9.2, -7.7, -6.6], "rev-vdW-DF2": [-11.1, -9.2, -7.9], "optB88-vdW": [-7.5, -5.8, -5.0], "HSE06-D3(BJ)": [-8.4, -6.9, -6.0], "ωB97M-V": [-8.6, -7.2, -6.3], "spread": [3.6, 3.4, 2.9]}, "other_reactions": [{"equation": "Mo(MeCp)(CO)₂(NO) → Mo(MeCp)(CO)(NO)* + CO", "doubts": ["Some of these results are doubtful; see the notes after them."], "r²SCAN+rVV10": {"top_eV": 0.8, "reaction_energy_with_the_by_product_in_the_gas_eV": 0.7}, "notes_on_the_results": {"doubts": ["Another proposed path, which might be lower, came to nothing in DFT."]}}], "notes_on_the_results": {"doubts": ["D3's coefficients for Mo switch near these structures, by a step of about 0.09 eV for each such atom, so HSE06-D3(BJ)'s values are less sure."]}}}, "co_reactant_on_the_clean_surface": {"Ru(0001)": {"cell": "1.01 nm², 64 atoms before the gas, 3×3 k-points and 510 eV", "doubts": ["Some of these results are doubtful; see the notes after them."], "whole_molecule": {"held_by": "2 bonds between its H and the face's Ru", "shortest_distances_Å": {"its H to the face's Ru": 1.7}, "its_most_stretched_bond": "H–H, by 28%", "bader_charge_of_the_bound_molecule_e": -0.07, "binding_energy_eV": {"r²SCAN+rVV10": -0.68, "rev-vdW-DF2": -0.51, "optB88-vdW": -0.43, "spread": "0.25 eV (37%)"}, "vibrations": "calculated", "desorption": {"log10_prefactor_per_second_at_250_C": 14.7, "log10_rate_constant_per_second": {"r²SCAN+rVV10": [7.1, 8.5, 9.5], "rev-vdW-DF2": [9.1, 10.2, 10.9], "optB88-vdW": [10.1, 11.0, 11.6], "spread": [3.0, 2.5, 2.1]}}}, "fastest_reaction_by_r²SCAN+rVV10_at_250_C": {"equation": "H₂ → H* + H*", "doubts": ["Some of these results are doubtful; see the notes after them."], "sort": "scission of its H–H bond", "lengths_at_its_top_Å": {"H–H, parting": 1.17}, "bader_charge_of_the_gas's_atoms_at_its_end_e": -0.56, "barrier_eV": {"r²SCAN+rVV10": 0.02, "rev-vdW-DF2": 0.03, "optB88-vdW": 0.04, "spread": "0.02 eV"}, "top_eV": {"r²SCAN+rVV10": -0.66, "rev-vdW-DF2": -0.48, "optB88-vdW": -0.38, "spread": "0.28 eV (42%)"}, "reaction_energy_eV": {"r²SCAN+rVV10": -1.38, "rev-vdW-DF2": -1.17, "optB88-vdW": -1.04, "spread": "0.34 eV (25%)"}, "vibrations": "calculated", "notes_on_the_results": {"doubts": ["By r²SCAN+rVV10 at 250 °C its H could return within a second, so its rate holds only if that H is carried off."]}}, "log10_rate_of_the_fastest_reaction_per_site_per_second": {"r²SCAN+rVV10": [6.3, 6.2, 6.2], "rev-vdW-DF2": [6.3, 6.2, 6.2], "optB88-vdW": [6.3, 6.2, 6.2], "spread": [0.0, 0.0, 0.0]}, "notes_on_the_results": {"doubts": ["The bound molecule has a bond far longer than in the gas (H–H, by 28%), so it's only loosely called whole."]}}}, "co_reactant_on_what_the_precursor_leaves_at_250_C": {"SiO₂": {"the_fragment": "It's the product of O–H* + Mo(MeCp)(CO)₂(NO) → O–Mo(CO)₂(NO)* + MeCpH. The fragment is taken as given. By r²SCAN+rVV10 at 250 °C and 10 Pa it forms at 10^-7.7 s⁻¹ for each site. An atom that is called the face's may be the fragment's.", "cell": "1.45 nm², 107 atoms before the gas, 1×1 k-points and 540 eV", "whole_molecule": {"held_by": "no bond or hydrogen bond, going by distances", "shortest_distances_Å": {"its H to the face's Mo": 2.08}, "its_most_stretched_bond": "H–H, by 4%", "bader_charge_of_the_bound_molecule_e": 0.01, "binding_energy_eV": {"r²SCAN+rVV10": -0.31, "rev-vdW-DF2": -0.26, "optB88-vdW": -0.26, "HSE06-D3(BJ)": -0.32, "ωB97M-V": -0.34, "spread": "0.08 eV (26%)"}, "vibrations": "calculated", "desorption": {"log10_prefactor_per_second_at_250_C": 14.9, "log10_rate_constant_per_second": {"r²SCAN+rVV10": [12.5, 12.9, "at once"], "rev-vdW-DF2": ["at once", "at once", "at once"], "optB88-vdW": ["at once", "at once", "at once"], "HSE06-D3(BJ)": [12.4, 12.9, "at once"], "ωB97M-V": [12.1, 12.6, 13.0]}}}, "fastest_reaction_by_r²SCAN+rVV10_at_250_C": {"equation": "Mo(CO)₂(NO)* + H₂ → Mo(CO)(NO)(H₂)* + CO", "doubts": ["Some of these results are doubtful; see the notes after them."], "sort": "displacement of the fragment's CO", "lengths_at_its_top_Å": {"Mo–C, parting": 3.67, "Mo–H, forming": 1.73}, "barrier_eV": {"r²SCAN+rVV10": 1.64, "rev-vdW-DF2": 1.67, "optB88-vdW": 1.64, "HSE06-D3(BJ)": 1.52, "ωB97M-V": 1.22, "spread": "0.45 eV (27%)"}, "top_eV": {"r²SCAN+rVV10": 1.33, "rev-vdW-DF2": 1.42, "optB88-vdW": 1.38, "HSE06-D3(BJ)": 1.2, "ωB97M-V": 0.88, "spread": "0.54 eV (41%)"}, "reaction_energy_with_the_by_product_in_the_gas_eV": {"r²SCAN+rVV10": 1.46, "rev-vdW-DF2": 1.47, "optB88-vdW": 1.54, "HSE06-D3(BJ)": 1.33, "ωB97M-V": 1.03, "spread": "0.51 eV (35%)"}, "desorption_barrier_of_the_by_product_eV": {"r²SCAN+rVV10": 0.33, "rev-vdW-DF2": 0.28, "optB88-vdW": 0.38, "HSE06-D3(BJ)": 0.2, "ωB97M-V": 0.29, "spread": "0.18 eV (55%)"}, "vibrations": "calculated", "log10_prefactor_per_second_at_250_C": 13.2, "notes_on_the_results": {"doubts": ["Its saddle is very loose, or another motion's."]}}, "log10_rate_of_the_fastest_reaction_per_site_per_second": {"r²SCAN+rVV10": [-12.1, -8.9, -6.8], "rev-vdW-DF2": [-13.1, -9.7, -7.5], "optB88-vdW": [-12.6, -9.4, -7.2], "HSE06-D3(BJ)": [-10.6, -7.7, -5.8], "ωB97M-V": [-6.7, -4.6, -3.2], "spread": [6.4, 5.1, 4.3]}, "other_reactions": [{"equation": "Mo(CO)₂(NO)* + H₂ → MoH(CO)₂(NO)* + H*, with that H on an atom that held the fragment", "r²SCAN+rVV10": {"top_eV": 0.67, "reaction_energy_eV": 0.55}, "notes_on_the_results": {"doubts": ["At 250 °C its product mostly falls back."]}}]}}, "comparison": {"about": "These are calculated steps on ideal slabs, and no forecast of whether or where a film grows, even where the methods agree. A rule that we built on such steps called 22 of 50 published cases of selective deposition rightly (44%), where always saying “no selectivity” gets 25. What follows comes from the same states as the rates above. The precursor's uptake is how often an empty site gains it for at least a second. Where the bound molecule stays that long, every collision is assumed to count, less any that a calculated saddle before that state turns back. Otherwise it's the collisions times the chance of its likeliest reaction that leaves its central atom there. It has a range where a product can fall back or carry that atom off, or where the whole molecule, if it ignored its neighbours, would fill most sites but leaves within a second, as the further step that uses that state up takes a second or no time. Where r²SCAN+rVV10 has a by-product leave within that second, its calculated exit is the further step, and gives no range.", "log10_of_the_precursor's_uptake_on_Ru(0001)_over_that_on_SiO₂": {"r²SCAN+rVV10": [13.4, 11.8, 10.7], "rev-vdW-DF2": [15.3, 13.4, 12.0], "optB88-vdW": ["0.0 to 11.1", 9.9, 9.1], "spread": [15.3, 3.5, 2.9]}, "at_250_C": "By r²SCAN+rVV10, on Ru(0001) the precursor binds by 5.0 eV and stays, and is assumed to be taken up at every collision, which is an upper limit, as any barrier on its way in is left out. On SiO₂ the precursor is taken up by reacting (O–H* + Mo(MeCp)(CO)₂(NO) → O–Mo(CO)₂(NO)* + MeCpH), at about 10^-8 s⁻¹. Its calculated uptake is at least tenfold faster on Ru(0001) by all 3 methods."}}